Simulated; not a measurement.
{"property": "capture of carriers at a defect's level", "host": "zinc-blende CdTe", "formula": "CdTe", "space_group": "F-43m", "defect": "Tc on a site of Cd", "symbol": "Tc_Cd", "level": "(+1/0)", "series": ["Capture at the levels of Tc_Cd in zinc-blende CdTe", "Capture at the (+1/0) level of Tc_Cd in zinc-blende CdTe, alone and with a neighbouring defect", "Capture at the (+1/0) level of defects on a site of Cd in zinc-blende CdTe", "Capture at the (+1/0) level of Tc on a cation's site, in several hosts"], "method": "Every value is calculated by DFT, and not measured, in our plane-wave PAW DFT code. Each is under its method's name: the screened hybrid HSE06; DD-r²SCAN, which is r²SCAN with a share of 1/ε∞ = 0.133 of unscreened exact exchange; the middle-range hybrid HISS; or plain r²SCAN, whose gap is too narrow. The cell has 216 sites, on r²SCAN's lattice, with one mean-value k-point and smooth cutoffs centred on 330 eV (HSE06 and HISS) and 540 eV (DD-r²SCAN and r²SCAN). The defect's runs and the band edges take large frozen cores for Cd and Te. Each charge's start came from a search of many sites, shapes and spins in r²SCAN and HSE06. HSE06 relaxed those starts. To find two states that a downhill path joins, one charge's structure is then given the other charge and relaxed. Each method relaxed both states at those spins, and followed each along the line through the minima, with closed shells kept unpolarised. Lower electronic states were searched for at both minima's structures, and not at the other points. The points take a looser SCF tolerance than the default, which moved a test's energy by under 0.2 meV. Where the carrier leaves its orbital on the defect, the difference of the two curves is extended as a straight line. Levels have Kumagai and Oba's correction (Phys. Rev. B 89, 195205), and count from that method's own band edges. The ions beyond the cell are added, as a second vibration that a point charge displaces, to the relaxation energies, Huang–Rhys factors, light, barriers and cross-sections. Cross-sections follow Alkauskas, Yan and Van de Walle (Phys. Rev. B 90, 075202), on each method's anharmonic curves. All take HSE06's electron–phonon coupling with the bands within 26 meV of the edge, uncorrected for the cell's charge, and a point charge's Sommerfeld factor at HSE06's harmonic mean mass. That analysis is by our own code. There is no spin–orbit coupling, dispersion term, vibrational entropy or narrowing of the gap by vibrations.", "lab_check": {"result": "This kind missed most of the marks that were set before it was compared with measurements. Only its levels passed. The figures are HSE06's, mostly for Si, Ge and GaN, and no gate oxide or silicon nitride was checked.", "levels": "Passed in HSE06 and DD-r²SCAN, and missed in the other two. 55 of 57 were found, and missed by 0.13 eV on average (10% of the gap), and by up to 0.67. DD-r²SCAN's missed by 0.13, HISS's by 0.18 and r²SCAN's by 0.28. Differences within a host missed by 0.14 eV, which is 90% of their mean size, though those over 0.2 eV had the right sign in 93% of pairs. The only three in oxides (Ga₂O₃ and ZnO) were all about 0.4 eV too shallow (34 to 71% of their depth). HSE06's gaps of GaN and AlN are 8% too narrow, and the other hybrids' 5 to 16% too wide. Oxides' gaps may be further off.", "relaxation_energies": "Missed. 20 were too large by 0.17 eV on average (53% of the measured mean), as an offset and not a factor, and the other hybrids' were larger still. In GaN about 0.07 eV of that comes from how the measured ones are defined. Changes within a host were good to 28%, and those over 0.1 eV had the right sign in 96% of pairs. Ten phonon energies were 37% too low, largely as they leave out the ions beyond the cell.", "light": "Missed. All 16 energies were too low, by 0.45 eV on average (17%; DD-r²SCAN's missed by 12% and HISS's by 11%) and by up to 1.3 in ZnO, though changes over 0.2 eV within a host all had the right sign. Ten widths in GaN were within 11% on average, but their order was unreliable.", "cross_sections": "Missed badly. 30 of 44 got a value. The 16 that release under three times their relaxation energy were off by a median factor of 10, and by up to 10⁵. The other 14 were off by a median factor of about 6,000, and by up to 10¹⁰ or more, nearly all too low, as were all 7 at attractive centres.", "barriers": "Missed. The cross-sections' own had a value for only 11, which missed by 0.02 eV on average, or as much as their size. Of the 16 classical barriers on the curves, 8 were under 0.1 eV, and the rest were 0.12 to 2.3 eV. So a high barrier or a small cross-section here doesn't show that the real capture is slow."}, "known_error": "A random sample, of 69 levels of 25 defects, was repeated in HSE06 in a cell about twice as large, at one k-point. In gaps over 2 eV the levels moved by 0.3% of the gap on average, the relaxation energies by 1.5% of their mean and the barriers by 5% of theirs. In narrower gaps those were 1.3%, 7% and 27%, the last mostly in a few cases. Cross-sections typically moved under twofold, but at worst by over 10⁵ (in Ge). By the later, fuller set of those repeats, about one in nine distances between the minima, and one in seven Huang–Rhys factors, moved by 10% or more. Searching 26 crossings in all coordinates changed their barriers by about 20% of their mean, and lowered 5 by over 0.1 eV. In a small cell, VASP's HSE06 repeated 172 sums of the two relaxation energies to 0.3% of their mean in the wider gaps, and to 0.5% in the narrower. In one more it ended in another electronic state, and was 55% higher. A barrier that rests on an extended curve is rough. Searching 47 defects again, with three times the random moves, found a state that was over 0.1 eV lower at 5 of their 154 stable charges (3%), all in oxides.", "definitions": "Q is the mass-weighted distance along the straight line from the higher charge's minimum (x = 0) to the lower's (x = 1). A charge's relaxation energy is its energy at the other's structure above its own minimum. Its phonon energy is from the cell's curvature along Q about that minimum, and its Huang–Rhys factor counts the phonons in its relaxation. A barrier on the curves is the least classical energy at which the two states meet, with the carrier at its band's edge. Tunnelling or a crossing off the line can make a real activation energy far lower, and a repulsive centre's field adds to it. Marcus's is (released − λ)²/4λ, for the mean relaxation energy λ, where the two are within twofold. A capture is inverted if it releases more than the final charge's relaxation energy. Light's energies are vertical ones, between the level and that band's edge. They're given where they lie in the gap and both charges keep the carrier on the defect, and don't show that it glows. A width is at half height, for a Gaussian. It takes one vibration along the line for all those in the cell, and so is narrower than they would give wherever soft and stiff ones both take part. A cross-section is for direct capture by many phonons alone, into one final structure, and is the coefficient over √(3kT/m), with the density-of-states mass. It leaves out capture through excited or hydrogen-like states, other vibrations, Auger capture and light, so a real one can be far larger. The carrier is taken to be in its band, though many oxides trap holes by themselves. A host's atom between the sites, with an empty site beside it, has sometimes just swung aside by about 1 Å, with its bonds whole. A small v is a vacancy.", "notes_with_values_in_HSE06_unless_they_name_another_method": ["Some of these results are doubtful; see the notes after them."], "band_gap_eV": {"HSE06": 1.51, "DD-r²SCAN": 1.8, "HISS": 1.85, "r²SCAN": 1.17}, "level_above_valence_band_eV": {"HSE06": 0.19, "DD-r²SCAN": 0.27, "HISS": 0.04, "r²SCAN": 0.18}, "distance_between_the_minima_u½Å": {"HSE06": 6.41, "DD-r²SCAN": 6.14, "HISS": 5.65, "r²SCAN": 6.01}, "longest_move_of_an_atom_Å": {"HSE06": 0.18, "DD-r²SCAN": 0.18, "HISS": 0.17, "r²SCAN": 0.17}, "part_of_each_relaxation_energy_from_ions_beyond_the_cell_eV": 0.04, "states": [{"charge": 1, "net_spin_μB": 4, "structure_in_HSE06": "One Tc lies on a 4-fold site of Cd, with 4 Te at 2.71 to 2.73 Å.", "relaxation_is_a_rough_one_from_an_extended_curve_in": "HSE06, DD-r²SCAN, HISS and r²SCAN", "relaxation_energy_eV": {"HSE06": 0.23, "DD-r²SCAN": 0.22, "HISS": 0.2, "r²SCAN": 0.22}, "phonon_energy_meV": {"HSE06": 7, "DD-r²SCAN": 7, "HISS": 7, "r²SCAN": 6}, "Huang_Rhys_factor": {"HSE06": 30.0, "DD-r²SCAN": 28.0, "HISS": 26.0, "r²SCAN": 29.0}}, {"charge": 0, "net_spin_μB": 5, "structure_in_HSE06": "One Tc lies on a 4-fold site of Cd, with 4 Te at 2.81 Å.", "relaxation_energy_eV": {"HSE06": 0.33, "DD-r²SCAN": 0.31, "HISS": 0.31, "r²SCAN": 0.27}, "phonon_energy_meV": {"HSE06": 8, "DD-r²SCAN": 8, "HISS": 8, "r²SCAN": 7}, "Huang_Rhys_factor": {"HSE06": 40.0, "DD-r²SCAN": 37.0, "HISS": 34.0, "r²SCAN": 33.0}}], "electron_capture": {"reaction": "Tc_Cd(+1) + e⁻ → Tc_Cd(0)", "centre": "attractive", "energy_released_eV": {"HSE06": 1.33, "DD-r²SCAN": 1.53, "HISS": 1.81, "r²SCAN": 0.99}, "barrier_on_the_curves_eV": {"HSE06": 0.64, "DD-r²SCAN": 0.96, "HISS": 1.23, "r²SCAN": 0.41}, "Marcus's_barrier_eV": {"HSE06": 0.97, "DD-r²SCAN": 1.51, "HISS": 2.34, "r²SCAN": 0.59}, "emitted_light_eV": {"HSE06": 1.0, "DD-r²SCAN": 1.22, "HISS": 1.5, "r²SCAN": 0.73}, "its_width_at_0_K_eV": {"HSE06": 0.13, "DD-r²SCAN": 0.13, "HISS": 0.14, "r²SCAN": 0.12}, "doubts_on_the_cross_section": "In HSE06 the capture releases over three times its relaxation energy, where one vibration gives far too little, and other routes usually take over. The coupling along the line is very weak, as it is where symmetry forbids it, so other vibrations, or a band just past the edge, may carry the capture. An attractive centre often captures much faster through its hydrogen-like states.", "direct_multiphonon_cross_section_at_300_K_cm²": {"HSE06": "under 1e-24", "DD-r²SCAN": "under 1e-24", "HISS": "under 1e-24", "r²SCAN": 5.2e-24}, "in_HSE06": {"coupling_eV_per_u½Å": 0.0001, "coupling_taken_at": "Tc_Cd(+1)", "Sommerfeld_factor_at_300_K": 4.8}}, "hole_capture": {"reaction": "Tc_Cd(0) + h⁺ → Tc_Cd(+1)", "centre": "neutral", "energy_released_eV": {"HSE06": 0.19, "DD-r²SCAN": 0.27, "HISS": 0.04, "r²SCAN": 0.18}, "barrier_rests_on_an_extended_curve_in": "HSE06, DD-r²SCAN, HISS and r²SCAN", "barrier_on_the_curves_eV": {"HSE06": 0.0, "DD-r²SCAN": 0.0, "HISS": 0.04, "r²SCAN": 0.0}, "Marcus's_barrier_eV": {"HSE06": 0.01, "DD-r²SCAN": 0.0, "HISS": 0.05, "r²SCAN": 0.0}, "absorbed_light_that_frees_the_carrier_eV": {"HSE06": 0.51, "DD-r²SCAN": 0.58, "HISS": 0.35, "r²SCAN": 0.45}, "doubts_on_the_cross_section": "A value over 5.4e-14 cm² passes what s-wave scattering allows at 300 K, so it only shows that the capture is very fast.", "direct_multiphonon_cross_section_at_300_K_cm²": {"HSE06": 8e-14, "DD-r²SCAN": 1.1e-13, "HISS": 9.7e-15, "r²SCAN": 7.4e-14}, "its_range_among_the_hybrids_in_decades": 1.1, "in_HSE06": {"coupling_eV_per_u½Å": 0.011, "coupling_taken_at": "Tc_Cd(+1)", "Sommerfeld_factor_at_300_K": 1.0, "coefficient_at_300_K_cm³_per_s": 1.1e-06, "cross_section_cm²": {"150 K": 1.4e-13, "450 K": 5.6e-14}, "its_activation_energy_near_300_K_eV": -0.02}}, "agreement_between_methods": {"the_level_lies": {"in the gap's lower half": "HSE06, DD-r²SCAN, HISS and r²SCAN"}, "the_lower_barrier_on_the_curves_is": {"the hole's": "HSE06, DD-r²SCAN, HISS and r²SCAN"}, "the_electron's_capture_is": {"inverted": "HSE06, DD-r²SCAN, HISS and r²SCAN"}, "the_hole's_capture_is": {"not inverted": "HSE06, HISS and r²SCAN", "inverted": "DD-r²SCAN"}, "range_of_λ_among_the_hybrids_as_percent_of_its_mean": 9}, "atoms_in_HSE06": {"orbital_that_takes_the_carrier": "By Löwdin's projections at x = 0.5 and one k-point, which can make like atoms differ, it has 26% on Tc1 (mostly d), 15% on Te1 (mostly p), 11% on Te2 (mostly p), 11% on Te3 (mostly p) and 8% on Te4 (mostly p), and 8% on the half of the atoms that is furthest from the defect.", "bonds_and_near_distances_that_change_most_Å_from_+1_to_0": ["Te1–Tc1 2.711 → 2.809", "Te2–Tc1 2.718 → 2.809", "Te3–Tc1 2.718 → 2.809", "Te4–Tc1 2.727 → 2.809", "Cd2–Te1 2.924 → 2.845", "Cd1–Te1 2.924 → 2.845"], "columns": "atom | place at x = 0, in Å from the defect's middle | move to x = 1, in Å | moments at x = 0 and 1, in μB | Bader charges likewise", "nearest_atoms": ["Tc1 | 0.00 0.00 0.00 | 0.00 0.00 0.00 | 3.35 4.07 | 0.69 0.72", "Te1 | -1.44 -1.62 1.62 | -0.18 0.00 0.00 | 0.08 0.14 | -0.57 -0.65", "Te2 | 1.45 1.62 1.63 | 0.17 0.00 -0.01 | 0.09 0.14 | -0.58 -0.65", "Te3 | 1.45 -1.63 -1.62 | 0.17 0.01 0.00 | 0.09 0.14 | -0.58 -0.65", "Te4 | -1.47 1.63 -1.63 | -0.16 -0.01 0.00 | 0.10 0.14 | -0.60 -0.65", "Cd1 | -3.22 -3.26 -0.02 | -0.06 -0.01 0.02 | 0.01 0.02 | 0.63 0.62", "Cd2 | -3.22 0.02 3.26 | -0.06 -0.02 0.01 | 0.01 0.02 | 0.63 0.62"]}, "curves_in_HSE06": {"columns": "x | Q in u½Å | the cell's energy in eV above its own minimum, of Tc_Cd(+1) | of Tc_Cd(0). Brackets mark a point that the curve leaves out, as one charge's electrons are changing their state there or before it, and a dash one that wasn't obtained.", "points": ["-3.12 | -19.95 | 2.595 | –", "-2.30 | -14.75 | 1.403 | (3.001)", "-1.53 | -9.83 | 0.610 | 1.817", "-0.79 | -5.06 | 0.157 | 0.917", "0.00 | 0.00 | 0.000 | 0.288", "0.25 | 1.60 | 0.014 | 0.162", "0.50 | 3.20 | 0.054 | 0.072", "0.75 | 4.80 | 0.112 | 0.018", "1.00 | 6.41 | (0.176) | 0.000", "1.69 | 10.86 | (0.400) | 0.141", "2.44 | 15.60 | – | 0.600", "3.19 | 20.45 | – | 1.399", "3.99 | 25.56 | – | 2.597"]}, "host_crystal": {"primitive_cell_Å": ["3.2787 -3.2787 0.0000", "-3.2787 0.0000 -3.2787", "3.2787 3.2787 0.0000"], "supercell_matrix": [[-3, -6, -3], [-3, 0, 3], [-3, 0, -3]], "nearest_image_Å": 19.7, "means_over_directions_in_r²SCAN": {"optical_permittivity": 7.52, "static_permittivity": 10.7, "mean_longitudinal_optical_phonon_meV": 20}, "masses_of_one_band_and_valley_in_HSE06": {"electron": {"density_of_states": 0.097, "harmonic_mean": 0.097}, "hole": {"density_of_states": 0.79, "harmonic_mean": 0.22}}}, "notes_on_the_results": {"notes_with_values_in_HSE06_unless_they_name_another_method": ["In the search for starts Tc_Cd(+1) had another spin within 0.1 eV, so its spin is undecided."]}, "run_times": ["HSE06 relaxation and search for lower electronic states in our DFT code, 3 runs (216 atoms): 61 to 129 s each on one H100.", "HSE06 in our DFT code: both charges' relaxations, the points of both curves, and the searches for lower electronic states (216 atoms): 722 s on one H100.", "HSE06 relaxation of the perfect supercell, and band edges in the primitive cell, in our DFT code (216 atoms): 21 s on one H100.", "HSE06 electron–phonon couplings with the band edges in our DFT code (216 atoms): 429 s on one H100.", "DD-r²SCAN in our DFT code: both charges' relaxations, the points of both curves, and the searches for lower electronic states (216 atoms): 1,806 s on one H100.", "DD-r²SCAN relaxation of the perfect supercell, and band edges in the primitive cell, in our DFT code (216 atoms): 25 s on one H100.", "HISS in our DFT code: both charges' relaxations, the points of both curves, and the searches for lower electronic states (216 atoms): 820 s on one H100.", "HISS relaxation of the perfect supercell, and band edges in the primitive cell, in our DFT code (216 atoms): 27 s on one H100.", "r²SCAN in our DFT code: both charges' relaxations, the points of both curves, and the searches for lower electronic states (216 atoms): 10,595 s on 32 vCPUs (AMD EPYC 9755).", "r²SCAN relaxation of the perfect supercell, and band edges in the primitive cell, in our DFT code (216 atoms): 107 s on 32 vCPUs (Intel Xeon)."]}